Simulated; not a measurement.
{"film": "amorphous InGaZnO₄ of low density (4.75 g/cm³)", "defect": "one Cl in place of an O", "method": "Plane-wave PAW DFT in our DFT code, at the one k-point (¼, ¼, ¼) and at the film's own fixed lattice. r²SCAN found the structures, with the middle of a smooth cutoff at 330 eV in the searches and then at 540 eV. HSE06, DD-PBE0 and HISS are single points at those structures, at 510 eV. DD-PBE0 has 1/ε∞ = 0.337 of exact exchange, by the film's calculated ε∞, and HISS is a double range-separated hybrid. An even number of electrons was relaxed without spin, and then tested for a lower magnetic state in r²SCAN, but not in the hybrids. \"HSE06, relaxed\" is no single point, but has each structure converged again in HSE06. At each charge DFT relaxed starting structures about the site. Where a first round of those gave a form of the wanted sort, with an even number of electrons, a learned potential proposed more. The lowest form of that sort was taken, which needn't be the lowest in the cell. Where hops were searched, it then settled, step by step, into any lower minimum that it reaches with its charge kept, either over less than 0.2 eV or, if that minimum is no hop away, by a way no higher than its lowest hop. The film wasn't annealed about it. At +1 it's the ion Cl⁻ at the chosen O's site, or within 2.5 Å of it. At −1, r²SCAN searched for a form that traps two further electrons on metals, of which one lies within 4.2 Å of that site or of the ion. Where there is none, or the level (+1/−1) lies over the conduction edge, it's a shallow donor as far as this search shows, and any such trap is at most metastable. Its starts had the ion at or beside its site, so that form and level are for an ion that has had no time to diffuse away. Parting into a neutral vacancy and a distant ion is often lower, and is estimated apart, where both were calculated. That adds the vacancy's formation energy to that of the added ion that is its cell's lowest in r²SCAN, with no interaction or barrier. Charge 0 wasn't searched, since all three traps of one electron that we tested gave it to the band in a larger cell. A formation energy has the Fermi level at the same method's conduction edge, counts Cl from ½Cl₂ and O from ½O₂ at rest, and has Kumagai and Oba's correction for a charge's images. A level (q/q′) is the Fermi level at which those charges' lowest forms tie. Unless they say otherwise, levels are counted from the same method's conduction edge in the perfect cell, with its atoms at rest, so a positive one is in the band. The valence edge is that cell's highest filled level, and a level under it means that the holes would rather be in the band. Two charges' forms may lie at different places, and what is calculated from both then includes the energy of that move. A site that has no such form, as one that traps nothing, has no value. Two sites that lead to one form count once. Each quantity is over the sites that have it in all the methods shown, if there are at least four, and a method that lacks over a fifth of its sites isn't shown. Any groups are by the metals about the defect's anion, or for a level or a filling about the O that was taken out.", "film's_making": "The film is modelled by 8 cubic, periodic and stoichiometric cells of 168 atoms, with no surface and no hydrogen of their own. A learned potential cooled each from a melt, at 10 K/ps from 1,900 to 700 K, in a swollen box that it then released, which left it less dense, with wider voids. r²SCAN relaxed the cells to zero pressure, though a cube keeps a shear stress of about 1 GPa, and aged them: it put a vacancy (neutral, and +2) or a proton at each O, or a hydride beside each metal atom, relaxed, undid that and relaxed again, and kept any form that was over 0.04 eV lower with no O–O or metal–metal bond. A wider search can still find lower ones. A sputtered or ALD film isn't made so, and its structure may differ.", "known_errors": {"levels": "At 30 sites of ten such defects in three compositions, r²SCAN's search was repeated with up to twice the starts and other random shakes. Of their 55 forms, 51 kept their energy within 0.05 eV. The other four differed by 0.3 to 0.5 eV (20 to 35% of r²SCAN's mean gap), two each way, so a search can miss a lower form. The two that fell were among the five traps beside F or Cl, so the level (+1/−1) may well be too high, there by 0.15 eV. In cells four times as large, relaxed again in r²SCAN at the lower cutoff and with no new search, 55 formation energies moved by 0.13 eV, and 39 levels by 0.12 (root mean squares; both about 9% of that gap). Those of charged added O, of two holes and of two trapped electrons moved by up to 0.5. At the same structures, 16 r²SCAN levels differed in VASP by 0.04 eV, and 47 formation energies by 0.08 (root mean squares; 3 and 6% of that gap). At 15 sites this defect's formation energy at +1 was higher there, by 0.13 eV (9%) on average, for a reason that we haven't traced. From each method's conduction edge, 27 two-electron levels of added O, and of N, F or Cl in an O's place, lay on average 0.60 eV higher in r²SCAN than in the RPA with G₀W₀'s edge, and 0.42 higher in HSE06 (20 and 14% of G₀W₀'s gap). DD-PBE0's and HISS's differed from the RPA's by 2 and 4% of it (root mean squares)."}, "lab_check": {"levels": "No energy or level of this defect in an amorphous film was compared with a measurement, so those and their trends with composition are unchecked. In crystals, the enthalpies of making ZnCl₂, GaCl₃ and InCl₃ from their metals' oxides and Cl₂, with O₂ given off, were compared with measured ones, at 298 K and with r²SCAN's harmonic modes. HSE06's were 0.06 eV off for each Cl (a root mean square; 25% of these small enthalpies), within our bar of 0.2 eV, r²SCAN's 28%, DD-PBE0's 24% and HISS's 9%. HSE06's changes between metals were off by 12% of the measured changes, within our bar of 50%. None has dispersion, which would lower these open crystals, so errors may cancel there. HSE06's gap of amorphous InGaZnO₄ is 21% under measured ones, and DD-PBE0's and HISS's are 8 to 9% over."}, "density_g/cm³": 4.75, "sites": "8 in 8 cells, each an O that was chosen at random, apart from its cell's others", "of_which_are_in_a_lower_form_of_their_cell,_to_which_the_defect_led,_and_needn't_be_typical": 1, "of_which_had_their_hops_searched,_and_so_could_settle_lower": 7, "mean_gap_eV": {"r²SCAN": 1.49, "HSE06": 2.61, "DD-PBE0": 4.15, "HISS": 3.47, "HSE06, relaxed": 2.66}, "sites_with_a_form_from_r²SCAN's_search,_by_charge": {"+1": 8, "−1": 8}, "sites_with_both_even_charges,_by_the_stablest_at_the_conduction_edge": {"r²SCAN": {"+1": 8}, "DD-PBE0": {"−1": 8}}, "the level (+1/−1) from the conduction edge, in eV": {"sites": 8, "mean": {"r²SCAN": 0.3, "HSE06": 0.07, "HSE06, relaxed": 0.04}, "standard_deviation": {"r²SCAN": 0.19, "HSE06": 0.21, "DD-PBE0": 0.2, "HISS": 0.21, "HSE06, relaxed": 0.21}, "least": {"r²SCAN": 0.02}, "most": {"r²SCAN": 0.6, "HSE06": 0.39, "DD-PBE0": -0.2, "HISS": 0.11, "HSE06, relaxed": 0.36}, "note": "At 3 of the 8 the trap is shallow in r²SCAN, and a larger cell may not hold it."}, "the Fermi level at which the ion at charge +1 would take two electrons and part into a neutral vacancy and a distant ion, from the conduction edge, in eV": {"sites": 5, "mean": {"r²SCAN": 0.16, "HSE06": -0.04, "DD-PBE0": -0.55, "HISS": -0.19, "HSE06, relaxed": -0.07}, "standard_deviation": {"r²SCAN": 0.23, "HSE06": 0.21, "DD-PBE0": 0.2, "HISS": 0.19, "HSE06, relaxed": 0.22}, "least": {"r²SCAN": -0.19, "HSE06": -0.4, "DD-PBE0": -0.9, "HISS": -0.52, "HSE06, relaxed": -0.44}, "most": {"r²SCAN": 0.43, "HSE06": 0.14, "HISS": -0.02, "HSE06, relaxed": 0.11}, "note": "Those that have it needn't be typical."}, "the energy of filling the same site's vacancy from ½Cl₂, from charge 0 to +1, with electrons at the conduction edge, in eV": {"sites": 6, "mean": {"r²SCAN": -2.26, "HSE06": -1.79, "DD-PBE0": -1.38, "HISS": -1.83, "HSE06, relaxed": -1.77}, "standard_deviation": {"r²SCAN": 0.39, "HSE06": 0.48, "HISS": 0.53, "HSE06, relaxed": 0.48}, "least": {"r²SCAN": -2.59, "HSE06": -2.33, "DD-PBE0": -1.97, "HISS": -2.51, "HSE06, relaxed": -2.3}, "most": {"r²SCAN": -1.52, "HSE06": -1.11, "DD-PBE0": -0.79, "HISS": -1.09, "HSE06, relaxed": -1.07}, "note": "Those that have it needn't be typical."}, "the energy of filling the same site's vacancy from ½Cl₂, from charge +2 to +1, with electrons at the conduction edge, in eV": {"sites": 6, "mean": {"r²SCAN": -2.7, "HSE06": -2.65, "DD-PBE0": -3.42, "HISS": -3.21, "HSE06, relaxed": -2.68}, "standard_deviation": {"r²SCAN": 0.79, "HSE06": 0.8, "DD-PBE0": 0.8, "HISS": 0.82, "HSE06, relaxed": 0.8}, "least": {"r²SCAN": -4.07, "HSE06": -4.08, "DD-PBE0": -4.85, "HISS": -4.64, "HSE06, relaxed": -4.1}, "most": {"r²SCAN": -1.72, "HSE06": -1.66, "DD-PBE0": -2.39, "HISS": -2.14, "HSE06, relaxed": -1.67}, "note": "Those that have it needn't be typical."}}